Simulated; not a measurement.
{"formula": "Li3PuAs2", "space_group": "P-3m1", "property": "relaxed structure and formation energy", "method": {"name": "r²SCAN", "program": "dft", "known_error": "On compounds of Pa to Cm in our tests, with or without rVV10, it missed over 50 measured formation enthalpies by 0.07 to 0.08 eV per atom and 147 volumes by 2.2% on average."}, "notes": ["A learned potential took the relaxation's first steps, and DFT finished it. No distortion of lower symmetry was looked for, except any that an order of spins or orbitals brings, so the crystal may be unstable against one.", "The values with spin–orbit coupling rest on a further run, with no atom moved and the spins started along c. All the others leave it out. With Pa to Cm we haven't tested the coupling's effect on the formation energy against measurement, and it can differ much between functionals and between programs.", "The hull is built from a list of measured and predicted phases of these elements, in the same method. Most of those were relaxed by a learned potential and then loosely by DFT, which in a few left the potential's cell as it was.", "In our tests the cohesive energies of Th to Cm missed by up to 1 eV per atom.", "The density takes Pu's mass number as 244.", "A label such as Li1 counts that element's sites, in the structure's order.", "Our list of phases has no other structure of this formula, so none was compared.", "A partly filled 5f shell has several states in r²SCAN, and a calculation can end in one that is up to 0.1 eV per atom above the lowest, with another gap and another ranking of the magnetic orders. In our tests, r²SCAN's volumes for metals with moments on plutonium ran from 6% too small to 10% too large.", "The moments on plutonium are the spins alone, without the orbital moment, which opposes the spin and is usually as large or larger. The real moments on plutonium, and their order, may be quite different, and in many such metals they vanish. With five 5f electrons plutonium's real moment is about 1 μB at most, and with six it is zero, so a larger spin here doesn't mean a larger real moment.", "Plutonium has no stable isotope, so this crystal is radioactive.", "r²SCAN can give a metal moments that are too large, or that the real one lacks, and can choose the wrong order."], "caution": "Some of these results are doubtful; see the notes after them.", "structure": {"cell": {"a": 4.278, "c": 6.878}, "sites": [["Li", "1a", 0, 0, 0], ["Li", "2d", "1/3", "2/3", 0.1442], ["Pu", "1b", 0, 0, 0.5], ["As", "2d", "1/3", "2/3", 0.7539]], "relaxed_in": "r²SCAN", "before_relaxation": {"source": "a calculated one from the Open Quantum Materials Database", "left_out_as_compressed": true, "compared_with": "the relaxed cell, which is over 3% larger"}}, "values": {"formation_energy_eV_per_atom": -1.04, "energy_above_hull_meV_per_atom": 0, "cohesive_energy_eV_per_atom": 3.33, "band_gap_eV": 0.0, "states_at_fermi_level_per_eV_per_atom": null, "unenhanced_sommerfeld_coefficient_mJ_per_K2_per_mol_of_atoms": null, "density_g_per_cm3": 6.32, "volume_Å3_per_atom": 18.17, "magnetic_order": "ferromagnetic", "kind_of_order_is_decided_in_this_method": false, "net_moment_μB_per_formula_unit": 5.0, "formation_energy_with_spin_orbit_eV_per_atom": -1.031, "band_gap_with_spin_orbit_eV": 0.0, "states_at_fermi_level_with_spin_orbit_per_eV_per_atom": null, "dimensions_of_bonding": 3, "is_polar": false, "nearest_neighbours_Å": {"Li–As": 2.57, "Li–Li": 2.66, "Pu–As": 3.02}, "neighbours": {"Li1": "6 Li at 2.66 Å, 6 As at 2.99 Å and 2 Pu at 3.44 Å", "Li2": "4 As (3 at 2.57 and 1 at 2.68 Å), 3 Li at 2.66 Å and 3 Pu at 3.48 Å [LiAs₄ tetrahedron, angles 106 to 113°; 3 more Li at 3.17 Å]", "Pu": "6 As at 3.02 Å and 8 Li (2 at 3.44 and 6 at 3.48 Å) [PuAs₆ octahedron]", "As": "7 Li (3 at 2.57, 1 at 2.68 and 3 at 2.99 Å) and 3 Pu at 3.02 Å"}, "lowest_mixture_of_other_formulas": [{"formula": "Li3As", "space_group": "P6_3/mmc", "share_of_atoms": 0.667, "formation_energy_eV_per_atom": -0.823, "structure_is_from": "the Materials Project"}, {"formula": "PuAs", "space_group": "Fm-3m", "share_of_atoms": 0.333, "formation_energy_eV_per_atom": -1.414, "structure_is_from": "the Materials Project"}], "energy_above_that_mixture_meV_per_atom": -21}, "notes_on_the_results": {"notes": ["Through its 6 As, Li1 shares faces with 6 Li and 2 Pu, edges with 6 Li, and corners with 6 Li (Li–As–Li 130°) and 12 Pu. Through its 4 As, Li2 shares faces with 3 Li, edges with 3 Li and 3 Pu, and corners with 9 Li (Li–As–Li 113 to 130°) and 6 Pu. Through its 6 As, Pu shares faces with 2 Li, edges with 6 Li and 6 Pu, and corners with 24 Li.", "The formation energy is relative to bcc Li, distorted δ-Pu (not its usual form, antiferromagnetic in r²SCAN, unlike the real metal) and black As (not its usual form).", "The relaxed crystal is itself among the listed phases, one from OQMD.", "The magnetic order is undecided, since the lowest states are too close to rank with confidence.", "It has no gap, as the valence and conduction bands overlap, by at least 0.31 eV. DFT can miss strong correlation in the 5f bands of plutonium, so the real states at the Fermi level may be quite different.", "With spin–orbit coupling it has no gap, as the valence and conduction bands, of both spins together, overlap by at least 0.44 eV. Without it there is none, as they overlap by at least 0.31 eV. The two overlaps come from different k-points, so a change in them needn't all be the coupling's.", "No value is given for the states at the Fermi level or the Sommerfeld coefficient, since the states vary too steeply with energy there for an average to describe them."]}, "run_times": {"relaxation_and_ground_state": ["The learned potential PET-OMat, first guess at the structure, which DFT may not use (6 atoms): 8 s on 4 vCPUs (Intel Xeon).", "r²SCAN single point, 5 runs (spin-polarised): from 19 s (6 atoms, 108 k-points) to 59 s (6 atoms, 972 k-points) on 4 vCPUs (Intel Xeon), summing to 2.9 min.", "r²SCAN single point, 8 runs (spin-polarised): from 33 s (12 atoms, 288 k-points, light settings) to 11 min (24 atoms, 144 k-points, light settings) on 16 vCPUs (Intel Xeon), summing to 25 min.", "r²SCAN relaxation, 4 runs (spin-polarised): from 44 s (6 atoms, 450 k-points, 6 steps) to 12 min (24 atoms, 216 k-points, 4 steps) on 16 vCPUs (Intel Xeon), summing to 16 min.", "r²SCAN single point with band energies, 4 runs (6 atoms, 864 k-points, spin-polarised): from 3.3 min (bands at 30 k-points) to 5.8 min (bands at 17 k-points) on 16 vCPUs (Intel Xeon), summing to 17 min.", "r²SCAN single point with density of states (6 atoms, 180 k-points, 1,440-point k-mesh for the density of states, spin-polarised): 49 s on 16 vCPUs (Intel Xeon).", "r²SCAN+SOC single point with density of states (6 atoms, 180 k-points, 1,440-point k-mesh for the density of states): 4.1 min on 16 vCPUs (Intel Xeon).", "r²SCAN+SOC single point with band energies (6 atoms, 180 k-points, bands at 16 k-points): 3.8 min on 16 vCPUs (Intel Xeon).", "Together these used 18 vCPU-hours."]}}